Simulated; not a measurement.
{"material": "amorphous SiO₂/largely crystalline HfO₂ with an oxide layer of 50% In and 50% Sr", "family": "dipole layers between amorphous silica and largely crystalline hafnia", "design": {"dopant": "Sr", "codopant": "In", "share": 50}, "added_cations_1e14_per_cm2": {"In": 3.63, "Sr": 3.63}, "method": "Learned potentials made this structure. NEP89 quenched the two films, and PET-MAD relaxed them, and then, with every mass set to 25 u, melted the middle of the stack at 5000 K, held it at 3200 K for 4.5 ps, cooled it to 1400 K in 9 ps and then to 100 K, and relaxed it. r²SCAN at 500 eV (PAW, Γ point, dipole correction) then relaxed it for up to 12 steps, towards 0.12 eV/Å. Atoms tagged 0 stayed where the potentials put them, and those tagged 2 moved as one body. The undoped stacks' and crystalline oxides' values were calculated beforehand in the DFT code, with the same PAW files. A threshold shift is the vacuum step of a blank, which is the same stack with a layer of HfO₂, less this stack's.", "check_against_measurements": "This method missed its check: for six elements, differences between mean shifts were 0.32 V off, where 0.25 was allowed and predicting no change gives 0.44. That supports a large change's direction, and not its size. The other quantities are unchecked. No measured shift was compared for In. Measured with Sr alone, in other stacks: the most negative of five caps of unknown dose (Kirsch et al., Applied Physics Letters, 2008), whose shifts were 0.25 to 0.6 V in size (Sivasubramani et al., VLSI Symposium 2007).", "limits": "There is no silicon channel, gate metal or fixed charge, and the layer was put at the interface by hand. The potentials have no explicit long-range electrostatics. PET-MAD's energies favour large dipoles more than r²SCAN's do, so it probably exaggerates differences between layers. The slab's free faces can set its gap. The melt's height is fixed by an assumed volume for each oxide, which the added thickness mostly repeats.", "note": "This is one small glass. Its step scatters from glass to glass by 0.6 to 1.2 V, depending on the layer, so only the mean of many is a prediction. A state's shares are as the DFT code divides it among the atoms, and another division would give other shares.", "zero_of_the_shifts": "The blank only adds HfO₂ to HfO₂, which should shift nothing, yet its vacuum step lies 0.26 ± 0.05 V from that of the stack with no layer, for an unknown cause. So the zero of these shifts is unsure by about that much, and those from the blank were mostly more negative than the measured ones.", "threshold_shift_of_all_cells_V": {"mean": -0.814, "standard_error": 0.07, "cells": 127, "mean_from_the_stack_with_no_layer": -0.549}, "r2SCAN": {"vacuum_step_hafnia_less_silica_eV": -0.696, "slab_gap_eV": 3.522, "highest_filled_state_shares": {"O": 0.95, "Si": 0.0, "Hf": 0.04, "Sr": 0.0, "In": 0.0}, "lowest_empty_state_shares": {"O": 0.55, "Si": 0.06, "Hf": 0.04, "Sr": 0.01, "In": 0.34}, "threshold_shift_V": -0.33, "largest_force_left_eV_per_angstrom": 0.117, "dopants": {"In": {"effective_coordination_number": 4.82, "oxygen_bond_angstrom": 2.136, "share_of_its_oxygens_on_Si": 0.37, "share_of_its_oxygens_on_Hf": 0.63}, "Sr": {"effective_coordination_number": 5.84, "oxygen_bond_angstrom": 2.604, "share_of_its_oxygens_on_Si": 0.3, "share_of_its_oxygens_on_Hf": 0.81}}, "Si_O_Si_bridges": 40, "oxygens_on_one_Si": 16, "O_O_bonds": 0}, "structure_from_the_learned_potentials": {"cell_angstrom": [10.5, 10.5, 29.0], "elements": "O Si O Si O O O O O O Si O Si O O O O Si O Si O O O Si O O Si O O O O Si Si Si O O Si O Si O O O O O O O Si Si Si O Si O Si Si O Si O O O O Si O Si Si O O O O O O Si O O Hf O O O O O O O Hf O O Hf O O Hf Hf Hf Hf O O O O O Hf O O O O O Hf O Hf Hf Hf O Hf O Hf Hf O O O Hf O Hf Hf O O O O Hf O O O O O O Hf O O Hf O O Hf O O Hf Hf O O O Sr Sr O O O O Sr O In In O O O O O In In Sr", "tags": "100011000101101101011011100110011111000111001110001001111000010000000100112112122211122211122211212112212121122112112112212212222112221121122211111111111111111111", "positions_angstrom": [[1.056, 2.965, 10.464], [8.499, 0.38, 6.449], [6.005, 5.307, 8.041], [9.253, 5.872, 6.984], [6.097, 2.022, 12.108], [7.046, 3.434, 9.893], [2.183, 1.842, 8.229], [8.112, 10.235, 7.892], [0.698, 2.908, 6.309], [6.785, 8.773, 9.095], [9.8, 2.844, 7.156], [7.556, 6.628, 10.188], [0.964, 1.728, 9.367], [5.594, 0.103, 7.422], [2.041, 2.181, 12.679], [2.07, 6.003, 15.109], [1.512, 9.627, 7.898], [9.118, 1.528, 14.906], [10.091, 1.973, 8.493], [8.167, 7.867, 9.344], [4.723, 3.214, 10.029], [7.318, 10.379, 5.437], [6.334, 0.867, 9.821], [3.943, 5.686, 12.31], [6.578, 7.814, 12.409], [7.854, 5.862, 6.151], [1.434, 7.113, 6.134], [8.102, 1.904, 13.636], [2.972, 8.358, 9.84], [1.994, 0.681, 5.869], [9.397, 4.352, 7.522], [10.418, 9.596, 10.954], [2.593, 6.088, 16.588], [1.703, 3.563, 11.924], [7.48, 5.376, 12.42], [2.721, 9.709, 12.248], [5.011, 2.874, 6.234], [5.503, 6.865, 5.933], [4.252, 7.87, 5.941], [1.13, 8.859, 14.786], [9.6, 7.323, 14.234], [10.287, 10.309, 12.381], [9.069, 6.907, 8.247], [4.816, 9.271, 5.225], [9.177, 8.904, 10.138], [2.858, 7.01, 12.262], [6.446, 1.78, 13.701], [2.5, 8.381, 8.29], [2.096, 2.129, 6.625], [8.59, 2.023, 6.426], [2.463, 8.4, 11.389], [5.71, 4.23, 5.653], [5.738, 3.947, 8.917], [6.656, 6.47, 11.528], [5.121, 5.943, 11.205], [5.988, 2.274, 10.553], [0.589, 4.615, 12.536], [1.685, 7.072, 7.754], [0.053, 6.23, 6.016], [9.991, 10.393, 6.143], [1.025, 9.971, 6.368], [3.059, 4.448, 11.781], [6.66, 10.376, 8.604], [6.28, 5.552, 6.44], [3.852, 8.416, 7.408], [5.303, 1.534, 5.352], [3.381, 3.003, 6.2], [5.571, 2.79, 7.778], [1.128, 8.597, 5.54], [4.524, 5.49, 13.804], [5.718, 0.02, 5.799], [2.946, 6.941, 5.449], [8.492, 9.154, 17.76], [6.431, 0.936, 19.533], [6.354, 9.212, 21.955], [5.997, 7.914, 18.574], [0.467, 9.755, 17.179], [6.352, 3.966, 21.956], [8.868, 0.008, 15.368], [8.105, 3.64, 23.767], [8.104, 8.891, 23.768], [4.602, 5.08, 22.25], [0.18, 1.6, 14.497], [9.636, 6.568, 16.96], [10.006, 9.975, 18.95], [9.853, 9.214, 21.951], [1.111, 1.197, 23.714], [8.103, 10.329, 22.241], [3.722, 3.929, 18.34], [2.881, 0.932, 19.597], [9.75, 3.252, 19.777], [9.856, 1.239, 21.76], [4.605, 1.197, 23.714], [2.85, 3.967, 21.957], [4.12, 3.05, 16.572], [7.482, 8.195, 15.615], [4.604, 10.328, 22.242], [4.634, 10.413, 20.105], [1.101, 3.638, 23.775], [10.395, 7.917, 19.33], [2.161, 7.424, 17.469], [6.353, 6.49, 21.765], [2.853, 7.744, 23.346], [8.16, 5.08, 20.135], [2.852, 2.491, 23.342], [1.504, 0.418, 13.435], [9.854, 2.493, 23.342], [9.832, 4.268, 18.106], [9.507, 8.698, 15.93], [1.099, 8.891, 23.769], [1.103, 5.078, 22.249], [2.354, 9.386, 16.343], [2.332, 2.752, 19.029], [2.856, 1.244, 21.754], [7.747, 2.545, 19.669], [0.368, 6.168, 18.516], [4.599, 3.638, 23.77], [5.31, 4.618, 15.45], [6.363, 9.005, 17.033], [9.856, 3.963, 21.955], [8.096, 1.201, 23.712], [1.31, 10.301, 20.087], [1.109, 6.45, 23.718], [1.102, 10.33, 22.241], [4.152, 5.712, 16.862], [2.858, 6.494, 21.762], [2.852, 9.218, 21.96], [9.853, 6.489, 21.765], [8.105, 6.449, 23.72], [7.109, 5.422, 15.266], [6.49, 4.158, 19.51], [6.351, 1.24, 21.756], [4.604, 8.887, 23.768], [6.354, 7.741, 23.346], [0.717, 0.275, 10.07], [8.075, 10.262, 20.09], [9.854, 7.746, 23.344], [4.416, 9.129, 16.357], [4.646, 5.103, 19.87], [6.351, 2.492, 23.34], [8.105, 5.079, 22.247], [4.603, 6.447, 23.724], [2.916, 0.372, 17.716], [10.214, 1.564, 18.848], [7.944, 7.641, 19.897], [3.894, 7.641, 19.584], [1.928, 4.935, 17.575], [5.062, 2.548, 19.311], [8.98, 2.724, 16.006], [5.868, 0.513, 14.478], [8.908, 3.664, 11.784], [6.489, 4.402, 17.586], [7.589, 6.97, 13.964], [0.94, 6.769, 13.591], [0.713, 4.896, 20.115], [2.678, 0.534, 15.135], [6.14, 0.479, 17.605], [0.833, 8.221, 11.255], [5.841, 3.034, 14.488], [8.458, 4.695, 16.617], [4.581, 0.998, 16.058], [0.955, 2.338, 16.801]]}, "structure_after_r2SCAN": {"cell_angstrom": [10.5, 10.5, 29.0], "elements": "O Si O Si O O O O O O Si O Si O O O O Si O Si O O O Si O O Si O O O O Si Si Si O O Si O Si O O O O O O O Si Si Si O Si O Si Si O Si O O O O Si O Si Si O O O O O O Si O O Hf O O O O O O O Hf O O Hf O O Hf Hf Hf Hf O O O O O Hf O O O O O Hf O Hf Hf Hf O Hf O Hf Hf O O O Hf O Hf Hf O O O O Hf O O O O O O Hf O O Hf O O Hf O O Hf Hf O O O Sr Sr O O O O Sr O In In O O O O O In In Sr", "tags": "100011000101101101011011100110011111000111001110001001111000010000000100112112122211122211122211212112212121122112112112212212222112221121122211111111111111111111", "positions_angstrom": [[1.012, 2.986, 10.418], [8.499, 0.38, 6.449], [6.005, 5.307, 8.041], [9.253, 5.872, 6.984], [5.863, 1.972, 12.084], [7.007, 3.406, 9.912], [2.183, 1.842, 8.229], [8.112, 10.235, 7.892], [0.698, 2.908, 6.309], [6.774, 8.772, 9.08], [9.8, 2.844, 7.156], [7.541, 6.605, 10.121], [0.961, 1.73, 9.354], [5.594, 0.103, 7.422], [2.025, 2.243, 12.614], [2.01, 5.999, 14.937], [1.512, 9.627, 7.898], [9.017, 1.544, 14.737], [10.091, 1.973, 8.493], [8.151, 7.862, 9.318], [4.676, 3.221, 9.984], [7.318, 10.379, 5.437], [6.325, 0.866, 9.814], [3.916, 5.704, 12.187], [6.453, 7.774, 12.286], [7.854, 5.862, 6.151], [1.434, 7.113, 6.134], [7.972, 1.87, 13.477], [2.987, 8.383, 9.82], [1.994, 0.681, 5.869], [9.397, 4.352, 7.522], [10.399, 9.592, 10.907], [2.509, 6.105, 16.424], [1.663, 3.611, 11.852], [7.409, 5.349, 12.316], [2.689, 9.782, 12.168], [5.011, 2.874, 6.234], [5.503, 6.865, 5.933], [4.252, 7.87, 5.941], [1.064, 8.868, 14.608], [9.524, 7.321, 14.074], [10.214, 10.318, 12.312], [9.069, 6.907, 8.247], [4.816, 9.271, 5.225], [9.171, 8.892, 10.095], [2.887, 7.058, 12.194], [6.327, 1.73, 13.639], [2.5, 8.381, 8.29], [2.096, 2.129, 6.625], [8.59, 2.023, 6.426], [2.467, 8.439, 11.357], [5.71, 4.23, 5.653], [5.738, 3.947, 8.917], [6.588, 6.436, 11.417], [5.075, 5.894, 11.038], [5.901, 2.258, 10.538], [0.544, 4.66, 12.457], [1.685, 7.072, 7.754], [0.053, 6.23, 6.016], [9.991, 10.393, 6.143], [1.025, 9.971, 6.368], [2.986, 4.511, 11.647], [6.66, 10.376, 8.604], [6.28, 5.552, 6.44], [3.852, 8.416, 7.408], [5.303, 1.534, 5.352], [3.381, 3.003, 6.2], [5.571, 2.79, 7.778], [1.128, 8.597, 5.54], [4.506, 5.467, 13.663], [5.718, 0.02, 5.799], [2.946, 6.941, 5.449], [8.398, 9.189, 17.563], [6.329, 0.955, 19.349], [6.247, 9.243, 21.752], [5.92, 7.964, 18.347], [0.393, 9.785, 17.006], [6.244, 3.996, 21.753], [8.822, 0.025, 15.199], [7.997, 3.67, 23.564], [7.997, 8.922, 23.565], [4.495, 5.111, 22.047], [0.067, 1.69, 14.297], [9.505, 6.584, 16.81], [9.903, 10.005, 18.758], [9.745, 9.245, 21.748], [1.003, 1.228, 23.512], [7.995, 10.359, 22.038], [3.577, 3.953, 18.215], [2.787, 0.957, 19.417], [9.63, 3.267, 19.598], [9.749, 1.27, 21.557], [4.497, 1.228, 23.511], [2.743, 3.998, 21.754], [3.978, 3.09, 16.446], [7.411, 8.232, 15.419], [4.497, 10.358, 22.039], [4.536, 10.42, 19.915], [0.994, 3.668, 23.572], [10.296, 7.943, 19.132], [2.052, 7.442, 17.289], [6.246, 6.521, 21.562], [2.745, 7.774, 23.143], [8.056, 5.092, 19.921], [2.745, 2.521, 23.139], [1.434, 0.473, 13.328], [9.746, 2.524, 23.14], [9.764, 4.262, 17.915], [9.428, 8.706, 15.762], [0.991, 8.921, 23.566], [0.996, 5.109, 22.046], [2.27, 9.384, 16.176], [2.189, 2.758, 18.856], [2.748, 1.274, 21.551], [7.633, 2.567, 19.478], [0.27, 6.188, 18.338], [4.492, 3.668, 23.567], [5.232, 4.616, 15.355], [6.265, 9.052, 16.804], [9.749, 3.993, 21.752], [7.989, 1.231, 23.509], [1.208, 10.339, 19.886], [1.002, 6.481, 23.515], [0.994, 10.361, 22.038], [4.066, 5.747, 16.717], [2.75, 6.524, 21.559], [2.744, 9.249, 21.757], [9.745, 6.52, 21.562], [7.998, 6.48, 23.517], [7.018, 5.422, 15.126], [6.37, 4.171, 19.335], [6.244, 1.271, 21.553], [4.497, 8.918, 23.565], [6.247, 7.772, 23.144], [0.718, 0.277, 10.048], [7.959, 10.283, 19.892], [9.746, 7.776, 23.141], [4.304, 9.097, 16.186], [4.538, 5.135, 19.694], [6.244, 2.523, 23.137], [7.998, 5.11, 22.044], [4.496, 6.478, 23.521], [2.868, 0.374, 17.548], [10.078, 1.584, 18.653], [7.847, 7.652, 19.667], [3.83, 7.699, 19.372], [1.823, 4.962, 17.401], [4.938, 2.566, 19.139], [8.843, 2.731, 15.829], [5.766, 0.458, 14.422], [8.886, 3.653, 11.741], [6.38, 4.402, 17.407], [7.509, 6.956, 13.832], [0.869, 6.784, 13.446], [0.617, 4.916, 19.921], [2.565, 0.582, 15.014], [6.035, 0.51, 17.428], [0.835, 8.231, 11.219], [5.762, 2.977, 14.47], [8.363, 4.693, 16.469], [4.459, 1.056, 15.962], [0.841, 2.36, 16.635]]}, "run_times": ["melt and quench of 2 cells with the learned potential PET-MAD, 64 runs (162 atoms): 3,182 to 5,678 s each on 4 vCPUs (AMD EPYC, Intel Xeon).", "r²SCAN relaxation, 128 runs (162 atoms): 132 to 921 s each on 16 vCPUs (AMD EPYC, Intel Xeon).", "HSE06 single point, 4 runs (162 atoms): 503 to 770 s each on 16 vCPUs (AMD EPYC)."]}